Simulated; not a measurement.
{"formula": "Cr0.25Ta0.75B2", "space_group": "P6/mmm", "property": "random alloy", "of": {"alloy": "Cr1-xTaxB2", "x": 0.75}, "method": {"name": "r²SCAN on a special quasirandom cell of 60 atoms, at 0 K and without the entropy of mixing", "program": "The DFT code, and icet 4.0 for the arrangement", "known_error": "We have no test on such alloys, and in our tests on eight alloys of two metals, the mixing energy missed the measured or fitted one by 17 meV per atom on average, and by 48 in Cu–Au."}, "notes": ["In our tests on metals, r²SCAN made strong magnets' moments 14% too large on average, and gave moments to many that have no magnetic order, which can also shift a mixing energy.", "The distances are means over each shared site's 12 nearest atoms.", "The formation energy is relative to antiferromagnetic bcc Cr, bcc Ta and α-rhombohedral B.", "r²SCAN puts the magnetic metals Cr, Fe and Co too low in energy beside many of their compounds, so one that has been made can seem unstable, most of all where that element is among its competing phases. In our tests, the formation energies of CoSb, Co₂P, Zr₂Co, HfCo₂, FeGe, FeSi and Cr₃Si lay about 0.1 to 0.2 eV per atom above measured ones, but those of Pt's alloys with Cr or Fe (CrPt₃, FePt, FePt₃ and Fe₃Pt) lay about as far below."], "structure": {"cell": {"a": 3.064, "c": 3.292}, "sites": [[{"Cr": 0.25, "Ta": 0.75}, "1a", 0, 0, 0], ["B", "2d", "1/3", "2/3", 0.5]], "relaxed_in": "r²SCAN", "starting_structure": "one between the relaxed CrB2 and TaB2, both begun in the structure of CrB2, which is a measured one from the Crystallography Open Database"}, "values": {"mixing_energy_meV_per_atom": -9.8, "interaction_parameter_eV_per_shared_site": -0.157, "formation_energy_eV_per_atom": -0.608, "net_spin_moment_μB_per_atom": null, "mean_sizes_of_spin_moments_in_atomic_spheres_μB": {"Cr": 2.54}, "density_g_per_cm3": 10.57, "volume_Å3_per_atom": 8.92, "volume_above_vegards_law_percent": 1.6, "mean_nearest_neighbour_distances_Å": {"Cr–B": 2.4, "Ta–B": 2.42}}, "ground_state": {"method": "r²SCAN", "program": "dft", "energy_above_hull_meV_per_atom": 60}, "notes_on_the_results": {"notes": ["Among measured and predicted phases the hull is of Ta5B12 (R-3m), CrB (I4_1/amd) and Ta3B4 (Immm), and lies 70 meV per atom below the end members in this structure, from which the mixing energy is taken.", "The mixing energy takes the end members on the cell's own k-points, and would be −10.0 meV per atom with them on their usual meshes. In our tests on small cells of metals, the k-points left errors of up to 4 meV per atom in the mixing energy.", "The cell's spins were started in the antiferromagnetic order that was found for CrB2. No other start was tried, so a lower state may exist, and a real alloy's spins may be disordered. The mixing energy is taken from each end member's own lowest state, which for TaB2 has no moments.", "The cell's net moment of 0.05 μB per atom doesn't count as a value, since it depends on how this one arrangement shares the atoms between the two directions of spin.", "The structure is the supercell's average, in CrB2's symmetry, and the atoms lie up to 0.07 Å from its sites. A learned potential took the relaxation's first steps, and DFT finished it."]}, "run_times": {"this_property": ["r²SCAN single point, 20 runs: from 3 s (3 atoms, 8×8×8 k-mesh, spin-polarised) to 13 s (6 atoms, 1,848 k-points, spin-polarised) on 4 vCPUs (AMD EPYC), summing to 2.3 min.", "r²SCAN single point, 3 runs (12 atoms, spin-polarised, light settings): from 5 s to 6 s (both of those: 768 k-points) on 16 vCPUs (AMD EPYC), summing to 17 s.", "r²SCAN relaxation (3 atoms, 1,911 k-points, spin-polarised, 7 steps): 7 s on 4 vCPUs (AMD EPYC).", "r²SCAN relaxation, 3 runs (spin-polarised): from 6 s (6 atoms, 792 k-points, 7 steps) to 8 s (3 atoms, 22×22×22 k-mesh, 6 steps) on 16 vCPUs (AMD EPYC), summing to 21 s.", "r²SCAN single point with band energies (6 atoms, 1,848 k-points, bands at 670 k-points, spin-polarised): 8 s on 16 vCPUs (Intel Xeon).", "The learned potential PET-MAD, first guess at the structure, which DFT may not use (3 atoms): 14 s on 4 vCPUs (Intel Xeon).", "r²SCAN single point, 5 runs (3 atoms): from 3 s (448 k-points, spin-polarised) to 27 s (3,600 k-points) on 4 vCPUs, summing to 44 s.", "r²SCAN single point, 2 runs (spin-polarised): 19 s (6 atoms, 1,800 k-points) and 3.4 min (60 atoms, 180 k-points) on 16 vCPUs (AMD EPYC).", "r²SCAN relaxation, 2 runs (3 atoms): 4 s (1,584 k-points, 5 steps) and 10 s (8,820 k-points, 6 steps) on 4 vCPUs (AMD EPYC).", "r²SCAN relaxation (60 atoms, 80 k-points, spin-polarised, 5 steps): 2.3 min on 16 vCPUs (AMD EPYC).", "r²SCAN single point with band energies (3 atoms, 2,028 k-points, bands at 540 k-points): 6 s on 4 vCPUs (AMD EPYC).", "The learned potential PET-OMat, relaxations of the shaken end members, with the choice of their supercell (60 atoms): 23 s on 4 vCPUs (Intel Xeon).", "icet and the learned potential PET-OMat, search for a special quasirandom structure, and its relaxation to start DFT from (60 atoms): 32 s on 4 vCPUs (AMD EPYC).", "Together these used 2.1 vCPU-hours.", "Its runs, timed or not, include those on its pure end members."]}}